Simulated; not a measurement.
{"formula": "AgRuBrCl6", "space_group": "P1", "property": "band gap", "method": {"name": "HSE06, without phonons or spin–orbit coupling", "program": "dft", "known_error": "In our one test on a magnet of a 4d or 5d metal HSE06's gap was about 2 eV wider than the measured one, and in 44 magnetic insulators of 3d metals it missed by 0.7 eV on average."}, "notes": ["The least direct gap is taken within one spin.", "HSE06's band edges were sought on its k-mesh, at points where the ground state's bands lie at or near their edges, and where its own levels pointed to a narrower gap. So a place that symmetry doesn't fix is usually taken from those bands, and is only rough.", "Coordinates of k are in the reciprocal axes of the conventional cell.", "The remaining notes are on the crystal's structure and ground state.", "r²SCAN+rVV10 can choose the wrong magnetic order, or give one to a crystal that really has none."], "caution": "The crystal's structure or ground state is in some doubt; see the notes after the results.", "structure": {"cell": {"a": 6.322, "b": 6.433, "c": 7.092, "alpha": 93.09, "beta": 93.52, "gamma": 118.58}, "sites": [["Ag", "1a", 0, 0, 0], ["Ru", "1a", 0.6392, 0.3584, 0.9701], ["Br", "1a", 0.794, 0.19, 0.4772], ["Cl", "1a", 0.3216, 0.0433, 0.7768], ["Cl", "1a", 0.3814, 0.3844, 0.1726], ["Cl", "1a", 0.6218, 0.6218, 0.7794], ["Cl", "1a", 0.6425, 0.0446, 0.142], ["Cl", "1a", 0.9405, 0.3453, 0.7943], ["Cl", "1a", 0.9619, 0.645, 0.176]], "relaxed_in": "r²SCAN+rVV10", "starting_structure": "a calculated one from the Alexandria database"}, "values": {"band_gap_eV": 1.24, "gap_type": "indirect", "valence_top_at": "Γ", "conduction_bottom_at": "zone-boundary point k = (0.5, −0.5, 0)", "least_direct_gap_eV": 1.34, "least_direct_gap_at": "near k = (−0.5, 0.5, 0.33)"}, "ground_state": {"method": "r²SCAN+rVV10", "program": "dft", "energy_above_hull_meV_per_atom": 62, "band_gap_eV": 0.2, "magnetic_order": "ferromagnetic", "kind_of_order_is_decided_in_this_method": false}, "notes_on_the_results": {"notes": ["Both edges belong to the minority spin.", "The remaining notes are on the crystal's structure and ground state.", "The crystal's relaxation began in space group C2 with 9 atoms in the primitive cell, and didn't keep that symmetry.", "The ground state leaves out spin–orbit coupling, which is strong on Ru, and can change or remove the moments, and with them the order and any gap."]}, "run_times": {"this_property": ["HSE06 single point with band energies (9 atoms, 48 k-points, bands at 6 k-points, spin-polarised): 32 s on 16 vCPUs (AMD EPYC)."]}}